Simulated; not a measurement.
{"material": "amorphous Ta₆₂Si₃₈ oxide", "family": "optical oxide films and glasses", "design": {"base": "Ta", "second": "Si", "second_percent": 38, "third": null, "third_percent": 0, "fourth": null, "fourth_percent": 0}, "nominal_atomic_percent": {"O": 69.79, "Si": 11.48, "Ta": 18.73}, "method": "One cell of this glass, which learned potentials quenched from the melt and DFT then relaxed. One cell's values scatter about the glass's. Springs kept the hot anions from pairing. So fast a quench leaves more disorder than a real glass has, and the composition may really crystallise or unmix. VASP then calculated the cells in r²SCAN+rVV10 at one k-point, without spin. A cell counts as relaxed if no force is over 0.15 eV/Å. A learned potential proposes how the ions follow a strain or a field, and directions in which it slides are pinned. That can leave one cell's modulus a fifth too high. The moduli are Voigt's averages, an upper bound. Neighbours are counted within 1.32 times the cation's usual distance to its three nearest anions, and their means are over the cations. The mean bond length averages each kind of bond's median. The formation energy is from the elements' crystals and molecules, whose runs had their own cutoff and k-meshes, with no correction. The electrons' responses are plain r²SCAN's. The spectrum is of independent electrons on a finer mesh, with the empty bands raised by HSE06's shift. Tauc's line is fitted where α is 30,000 to 200,000 per cm, and no gap is given where it ends well below the cells' lowest transitions. The index is at 633 nm, from ε∞ in a finite field, with that spectrum's dispersion.", "check_against_measurements": {"summary": "Against measurements on dense films and bulk glasses of oxides and oxynitrides, this method's mean error, and its root-mean-square error in a change, were: density 1% low and 5% (45 cases); Young's modulus 18% low and 21% (29 cases); index 1% high and 3% (34 cases); dielectric constant κ 3% low and 37% (76 cases); Tauc gap 13% low and 23% (31 cases, and 1 with no value). Over amorphous materials of all sorts, they were 1% high and 2% for 50 bond lengths, and 1% high and 13% for 53 coordination numbers. No formation energy or thermal conductivity was compared.", "properties": {"density": {"bar": "met", "least_change_taken_as_resolved": "12%"}, "Young's modulus": {"bar": "missed, with an error in a change of 21% (23% among films), against a bar of 11% and 64% for predicting no change", "least_change_taken_as_resolved": "26%"}, "refractive index": {"bar": "missed, with an error in a change of 4.1% among films, against a bar of 3.5% and 19% for predicting no change", "least_change_taken_as_resolved": "7%"}, "dielectric constant κ": {"bar": "missed, with an error in a change of 37% (45% among films), against a bar of 15% and 90% for predicting no change", "least_change_taken_as_resolved": "57%"}, "Tauc gap": {"bar": "missed, with an error in a change of 23%, against a bar of 9% and 39% for predicting no change", "least_change_taken_as_resolved": "26%"}, "mean bond length": {"bar": "missed, with an error in a change of 2.7% among films, against a bar of 2% and 22% for predicting no change", "least_change_taken_as_resolved": "4%"}, "mean coordination number": {"bar": "missed, with an error in a change of 13% (15% among films), against a bar of 10% and 69% for predicting no change", "least_change_taken_as_resolved": "17%"}}}, "atoms_in_the_cell": {"O": 67, "Si": 11, "Ta": 18}, "density_g_per_cm3": 5.625, "youngs_modulus_gpa": 70.016, "mean_coordination": 4.897, "mean_bond_length_angstrom": 1.834, "formation_energy_ev_per_atom": -3.004, "bulk_modulus_gpa": 42.965, "shear_modulus_gpa": 28.499, "failures": [], "structure_from_the_learned_potential": {"cubic_cell_side_angstrom": 11.11, "positions_angstrom": {"O": [[9.861, 6.655, 6.985], [9.608, 8.254, 4.759], [5.15, 4.414, 8.272], [6.41, 4.263, 1.919], [3.46, 10.778, 9.456], [5.138, 8.572, 5.162], [10.242, 1.565, 4.52], [7.647, 4.872, 7.981], [9.055, 10.422, 6.175], [0.075, 4.269, 2.946], [6.165, 10.97, 8.069], [0.777, 6.464, 4.949], [0.417, 7.215, 9.247], [5.89, 9.649, 2.839], [8.639, 0.784, 8.699], [6.704, 7.213, 3.331], [6.858, 4.436, 10.454], [9.044, 2.869, 7.157], [6.691, 2.453, 8.791], [4.787, 2.207, 1.52], [2.695, 5.204, 3.843], [2.055, 2.407, 1.934], [5.525, 4.963, 4.789], [3.474, 4.448, 1.086], [8.82, 5.046, 1.15], [0.58, 2.257, 9.732], [2.908, 4.226, 6.276], [0.918, 10.284, 9.003], [5.499, 0.12, 4.995], [10.564, 4.253, 5.664], [10.262, 4.316, 8.601], [4.911, 6.49, 6.519], [11.103, 8.825, 7.092], [9.033, 8.902, 8.541], [1.1, 5.486, 7.228], [10.229, 9.047, 11.055], [2.619, 7.477, 7.801], [10.046, 7.077, 2.474], [1.445, 2.815, 4.59], [4.26, 7.282, 2.078], [0.123, 5.08, 10.999], [10.843, 1.185, 7.493], [7.988, 5.505, 5.307], [6.419, 0.306, 10.396], [6.626, 6.572, 0.724], [7.747, 8.931, 0.961], [1.476, 10.992, 6.032], [1.343, 6.431, 1.638], [3.132, 2.277, 10.668], [9.061, 0.124, 0.487], [0.751, 8.776, 3.533], [9.695, 9.676, 2.504], [10.204, 2.042, 1.819], [1.109, 0.295, 3.294], [9.139, 2.511, 10.573], [2.568, 1.822, 8.115], [6.131, 2.325, 3.692], [3.619, 10.148, 7.032], [2.361, 8.413, 5.577], [5.178, 9.055, 0.081], [7.611, 1.481, 5.629], [3.53, 10.133, 3.769], [7.364, 7.853, 6.317], [7.513, 1.955, 1.509], [5.235, 2.573, 6.101], [2.187, 4.252, 9.29], [5.152, 8.542, 8.462]], "Si": [[2.138, 2.631, 9.47], [6.606, 4.053, 8.922], [9.128, 9.723, 0.992], [8.956, 1.69, 0.851], [3.361, 2.805, 1.069], [6.107, 1.605, 5.118], [6.217, 2.672, 2.143], [10.297, 8.423, 3.325], [5.096, 9.904, 4.193], [7.032, 0.89, 8.981], [7.219, 5.088, 0.78]], "Ta": [[6.425, 6.664, 5.026], [1.049, 7.329, 6.595], [10.735, 8.927, 9.256], [9.42, 1.177, 6.093], [10.625, 5.476, 1.679], [2.221, 11.1, 7.841], [9.046, 8.571, 6.552], [9.096, 4.922, 6.686], [9.954, 2.271, 8.84], [6.063, 8.198, 1.54], [1.293, 4.588, 5.221], [0.528, 2.078, 3.085], [3.013, 5.91, 2.183], [0.619, 5.285, 9.2], [5.169, 10.122, 9.597], [4.11, 8.235, 6.94], [4.707, 4.371, 6.416], [1.817, 10.045, 4.429]]}}, "structure_relaxed_by_dft": {"cubic_cell_side_angstrom": 11.104, "positions_angstrom": {"O": [[9.871, 6.661, 6.974], [9.603, 8.24, 4.771], [5.14, 4.404, 8.281], [6.409, 4.261, 1.935], [3.452, 10.805, 9.433], [5.126, 8.56, 5.152], [10.256, 1.569, 4.523], [7.64, 4.876, 7.986], [9.073, 10.419, 6.175], [0.078, 4.251, 2.959], [6.172, 10.962, 8.043], [0.756, 6.451, 4.942], [0.413, 7.196, 9.244], [5.899, 9.655, 2.836], [8.66, 0.777, 8.664], [6.701, 7.222, 3.317], [6.844, 4.425, 10.46], [9.028, 2.873, 7.165], [6.713, 2.45, 8.785], [4.787, 2.202, 1.527], [2.693, 5.209, 3.854], [2.057, 2.409, 1.929], [5.511, 4.966, 4.768], [3.476, 4.449, 1.092], [8.811, 5.037, 1.144], [0.598, 2.328, 9.73], [2.904, 4.211, 6.277], [0.91, 10.297, 9.015], [5.515, 0.11, 5.012], [10.555, 4.235, 5.668], [10.25, 4.331, 8.586], [4.911, 6.481, 6.516], [11.099, 8.829, 7.111], [9.021, 8.885, 8.548], [1.091, 5.464, 7.218], [10.224, 9.029, 11.061], [2.604, 7.442, 7.789], [10.037, 7.061, 2.478], [1.468, 2.802, 4.589], [4.26, 7.298, 2.085], [0.129, 5.06, 10.996], [10.872, 1.217, 7.496], [7.976, 5.497, 5.313], [6.438, 0.302, 10.378], [6.612, 6.57, 0.723], [7.732, 8.931, 0.944], [1.447, 10.979, 6.02], [1.338, 6.417, 1.644], [3.144, 2.284, 10.657], [9.062, 0.121, 0.484], [0.744, 8.76, 3.539], [9.669, 9.658, 2.511], [10.195, 2.046, 1.815], [1.107, 0.286, 3.279], [9.131, 2.508, 10.565], [2.574, 1.85, 8.092], [6.128, 2.313, 3.698], [3.586, 10.142, 7.018], [2.359, 8.396, 5.568], [5.154, 9.064, 0.078], [7.624, 1.485, 5.627], [3.537, 10.141, 3.761], [7.352, 7.844, 6.327], [7.509, 1.956, 1.509], [5.252, 2.579, 6.11], [2.239, 4.285, 9.276], [5.133, 8.545, 8.448]], "Si": [[2.166, 2.661, 9.453], [6.599, 4.048, 8.925], [9.12, 9.712, 0.991], [8.949, 1.685, 0.852], [3.366, 2.807, 1.067], [6.114, 1.601, 5.128], [6.214, 2.669, 2.152], [10.283, 8.408, 3.331], [5.095, 9.905, 4.191], [7.049, 0.88, 8.958], [7.208, 5.085, 0.787]], "Ta": [[6.412, 6.668, 5.017], [1.027, 7.313, 6.588], [10.735, 8.918, 9.258], [9.431, 1.178, 6.099], [10.621, 5.459, 1.682], [2.192, 0.014, 7.834], [9.036, 8.569, 6.568], [9.091, 4.918, 6.691], [9.958, 2.299, 8.841], [6.047, 8.201, 1.537], [1.295, 4.573, 5.219], [0.533, 2.071, 3.082], [3.017, 5.913, 2.189], [0.638, 5.274, 9.199], [5.161, 10.126, 9.581], [4.081, 8.235, 6.926], [4.708, 4.379, 6.417], [1.818, 10.034, 4.421]]}}, "run_times": ["melt and quench on the learned potential PET-MAD-S 1.6 (with VASP's single points, to correct its pressure), 6 runs (96 atoms): 4,635 to 9,447 s each on 4 vCPUs (AMD EPYC).", "r²SCAN+rVV10 relaxation in VASP, 6 runs (96 atoms): 277 to 1,015 s each on 16 vCPUs (AMD EPYC, Intel Xeon).", "r²SCAN response to a field in VASP, 4 runs (96 atoms): 1,302 to 2,340 s each on 16 vCPUs (AMD EPYC, Intel Xeon).", "r²SCAN+rVV10 force constants in VASP, 4 runs (96 atoms): 467 to 1,002 s each on 16 vCPUs (AMD EPYC, Intel Xeon).", "r²SCAN+rVV10 elastic constants in VASP, 6 runs (96 atoms): 687 to 1,251 s each on 16 vCPUs (AMD EPYC, Intel Xeon).", "HSE06 levels in VASP, 4 runs (96 atoms): 182 to 342 s each on 16 vCPUs (AMD EPYC, Intel Xeon).", "r²SCAN optical spectrum in VASP, 4 runs (96 atoms): 544 to 1,192 s each on 16 vCPUs (AMD EPYC, Intel Xeon).", "r²SCAN response to a field in VASP (again, by damped steps, as the Born charges had missed their sum rule), 2 runs (96 atoms): 2,467 to 3,139 s each on 16 vCPUs (AMD EPYC, Intel Xeon)."]}